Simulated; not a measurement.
{"formula": "RbGdAgTe3", "space_group": "Cmcm", "property": "plasma frequency and Fermi velocity", "method": {"name": "r²SCAN+rVV10", "program": "The DFT code and BoltzTraP2 26.3.1", "known_error": "In our tests on 28 metals, its plasma frequencies missed the measured ones by 13% in the median and were mostly too high, most of all in the magnets Fe and FeSn, at 1.7 and 2.6 times the measured."}, "notes": ["BoltzTraP2 interpolated the bands from 1656 irreducible k-points. The sums over the Fermi surface are at 300 K, without spin–orbit coupling. The plasma frequency is Drude's, unscreened. All electrons are taken to have one mean free path λ, which isn't calculated. Correlations that make electrons heavier are left out.", "These are the figures of the magnetic order that is given, and can change much with that order."], "caution": "The crystal's structure or ground state is in some doubt; see the notes after the results.", "values": {"plasma_frequency_eV": 2.03, "rms_fermi_velocity_1e5_m_per_s": 2.85, "resistivity_times_mean_free_path_1e-16_ohm_m2": 39.2, "lowest_plasma_frequency_eV": 0.78, "highest_plasma_frequency_eV": 2.46, "resistivity_times_mean_free_path_along_best_axis_1e-16_ohm_m2": 27.5, "resistivity_times_mean_free_path_along_worst_axis_1e-16_ohm_m2": 245, "spin_polarisation_of_current_percent": 23}, "structure": {"cell": {"a": 4.323, "b": 16.517, "c": 11.37}, "sites": [["Rb", "4c", 0, 0.2475, 0.25], ["Ag", "4c", 0, 0.5337, 0.25], ["Gd", "4a", 0, 0, 0], ["Te", "4c", 0, 0.9253, 0.25], ["Te", "8f", 0, 0.3701, 0.5513]], "relaxed_in": "r²SCAN+rVV10", "starting_structure": "a calculated one from the Open Quantum Materials Database"}, "ground_state": {"method": "r²SCAN+rVV10", "program": "dft", "energy_above_hull_meV_per_atom": 63, "magnetic_order": "ferromagnetic", "kind_of_order_is_decided_in_this_method": false}, "notes_on_the_results": {"notes": ["The plasma frequency is 2.46 eV along a, 2.40 along c and 0.78 along b, with a root mean square of 2.03.", "The resistivity times λ is 27.5 × 10⁻¹⁶ Ω m² along c, 27.7 along a and 245 along b, with a harmonic mean of 39.2.", "The mean plasma frequency is 1.59 eV for the majority spin and 1.27 eV for the minority spin, which add in squares. In these sums the two spins have 0.46 and 0.19 states per eV and atom, with root-mean-square velocities of 2.66 and 3.27 × 10⁵ m/s. With one relaxation time, the current's spin polarisation is 23%, in favour of the majority spin.", "The remaining notes are on the crystal's structure and ground state.", "The magnetic order is undecided, since the lowest states are too close to rank with confidence.", "r²SCAN+rVV10 can choose the wrong magnetic order in a metal."]}, "run_times": {"this_property": ["r²SCAN+rVV10 single point with band energies, 13 runs (12 atoms, 320 k-points, spin-polarised): from 73 s (bands at 48 k-points) to 2.6 min (bands at 414 k-points) on 16 vCPUs (Intel Xeon), summing to 26 min.", "BoltzTraP2, band interpolation and Boltzmann transport, 5 runs (12 atoms, 14 bands): from 2 s (48 irreducible k-points) to 20 s (1,656 irreducible k-points) on 4 vCPUs (AMD EPYC), summing to 34 s.", "Together these used 6.9 vCPU-hours."]}}